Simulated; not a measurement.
{"material": "amorphous Ga₃₂Sn₃₀Zn₂₁Zr₁₇ oxide", "nominal_atomic_percent": {"Ga": 12.17, "O": 61.98, "Sn": 11.41, "Zn": 7.98, "Zr": 6.46}, "how_its_cells_were_made": "The learned potential PET-MAD-S 1.6 cooled 6 melts of about 100 atoms (starting temperature 3100 to 3800 K) at 68 to 84 K/ps, with its pressure corrected to DFT's, to 45% of their starting temperature, and then to 300 K in a few ps. VASP, in r²SCAN+rVV10 without spin, then relaxed each glass's atoms and volume at 0 K. Springs kept the hot anions from pairing. So fast a quench leaves more disorder than a real glass has, and the composition may really crystallise or unmix.", "cell": "Number 4 of 6. One cell's values scatter about the glass's.", "atoms_in_the_cell": {"Ga": 12, "O": 62, "Sn": 11, "Zn": 8, "Zr": 7}, "structure": {"method": "A learned potential's quench, last relaxed in r²SCAN+rVV10 by our DFT code.", "cubic_cell_side_angstrom": 10.764, "positions_angstrom": {"Ga": [[3.52, 5.54, 9.22], [0.78, 2.25, 5.69], [8.9, 3.08, 6.74], [1.2, 7.33, 10.62], [0.82, 10.41, 9.16], [3.36, 1.48, 1.81], [8.6, 0.13, 10.37], [4.76, 4.23, 7.19], [5.06, 7.8, 8.51], [8.63, 10.22, 7.43], [6.39, 1.7, 7.38], [5.71, 7.7, 0.59]], "O": [[10.68, 3.01, 7.19], [4.97, 1.63, 8.64], [3.94, 9.57, 5.7], [3.06, 3.93, 7.92], [5.64, 4.93, 8.58], [2.22, 6.79, 4.89], [4.44, 9.56, 8.53], [1.1, 9.26, 7.52], [7.8, 1.86, 5.86], [0.52, 0.38, 0.17], [10.12, 2.33, 4.49], [9.58, 10.18, 3.03], [1.31, 8.32, 1.56], [7.35, 9.99, 4.54], [5.74, 4.25, 3.59], [5.34, 2.79, 6.14], [8.09, 5.21, 2.69], [0.03, 5.74, 7.11], [1.72, 5.83, 9.59], [1.03, 5.86, 1.64], [5.79, 7.77, 6.76], [9.75, 7.38, 2.41], [7.86, 6.13, 0.04], [3.71, 3.97, 10.44], [6.84, 0.56, 10.59], [7.68, 2.1, 3.18], [6.71, 3.69, 0.36], [3.31, 4.36, 2.76], [1.47, 9.18, 4.1], [9.65, 0.18, 8.79], [1.67, 2.38, 1.83], [7.69, 2.89, 8.17], [3.46, 0.95, 10.71], [1.79, 8.96, 9.93], [2.95, 10.55, 2.34], [8.87, 8.39, 7.63], [7.7, 7.01, 4.75], [4.96, 7.4, 4.0], [4.39, 6.94, 10.08], [10.13, 7.87, 5.06], [9.62, 10.7, 5.94], [10.23, 6.83, 10.29], [8.29, 5.99, 8.2], [3.75, 1.64, 3.95], [0.19, 5.29, 4.03], [2.08, 0.81, 8.32], [6.6, 8.25, 9.68], [3.56, 6.8, 7.66], [5.39, 6.09, 1.55], [9.63, 4.12, 10.04], [1.95, 3.55, 4.99], [6.86, 10.66, 7.45], [8.47, 4.56, 5.69], [4.29, 5.12, 5.67], [4.78, 9.32, 0.67], [1.19, 3.01, 9.71], [10.23, 3.76, 1.92], [6.98, 7.99, 2.13], [5.03, 2.22, 1.74], [1.52, 0.58, 5.53], [9.07, 9.2, 0.09], [8.95, 1.56, 0.69]], "Sn": [[6.39, 6.23, 3.3], [3.07, 2.33, 9.23], [2.96, 10.58, 4.29], [8.52, 7.66, 9.56], [4.0, 3.53, 4.47], [5.11, 10.71, 9.97], [1.33, 4.16, 2.74], [0.35, 4.6, 8.75], [8.7, 0.8, 4.27], [0.39, 9.49, 5.74], [4.05, 7.18, 5.72]], "Zn": [[6.09, 9.49, 5.95], [10.61, 9.71, 1.37], [9.26, 4.06, 3.81], [6.89, 3.14, 4.63], [2.85, 9.4, 0.77], [1.33, 5.33, 5.75], [2.95, 10.02, 7.47], [7.06, 1.96, 1.33]], "Zr": [[0.86, 7.28, 3.32], [10.75, 2.33, 0.46], [8.93, 6.54, 6.35], [9.47, 5.67, 1.24], [4.91, 4.16, 1.23], [8.34, 8.52, 3.44], [7.44, 4.5, 9.47]]}}, "density": {"method": "The volume that VASP's r²SCAN+rVV10 gave after the learned potential's quench.", "known_error": "It was 4% from the measured density (root mean square) in 45 oxide glasses and dense films.", "g_per_cm3": 5.72}, "thermal_conductivity": {"method": "Calculated by the harmonic theory of Allen and Feldman, in r²SCAN+rVV10 without spin, by our plane-wave PAW DFT code. That relaxed the cell's atoms again at its volume, to 0.003 eV/Å, and found its force constants by perturbation theory, at 500 eV and Γ. They were interpolated to 4×4×4 wavevectors, with the long-ranged forces of the Born charges. A mode's diffusivity sums its couplings to the others by the heat flux, and we gave that sum's delta function a Gaussian's standard deviation of 1.1 meV, which is four spacings of the lower half of the modes. The modes have Bose–Einstein statistics, and the structure is frozen at every temperature. Anharmonicity, the long free paths of sound waves, any electrons' heat and a film's interfaces are left out.", "known_error": "It usually reads low, and it failed its check on films. For about 55 bulk oxide glasses at room temperature, it gave a median 0.8 of the measured value, and 0.65 to 1.1 for eight in ten. About a quarter of those were measured as diffusivities, which we multiplied by our own heat capacities. For 19 oxide and nitride films the median was 0.8 too, but that range was 0.5 to 1.6, and it predicted the changes between one laboratory's films no better than assuming none. In–Zn and In–Ga–Zn oxides read 0.45 to 0.75, and no oxide of Hf or Zr could be checked. Other temperatures are nearly unchecked, and the cold values can be much lower still, as Si₃N₄'s was at 100 K.", "at_300_k_w_per_m_k": 0.866, "along_x_y_and_z_at_300_k_w_per_m_k": [0.859, 0.857, 0.882], "by_temperature_w_per_m_k": {"100 K": 0.462, "150 K": 0.623, "200 K": 0.734, "250 K": 0.812, "300 K": 0.866, "400 K": 0.934, "500 K": 0.971, "600 K": 0.993}}, "dielectric_response": {"method": "Perturbation theory in r²SCAN+rVV10 by our DFT code, on a shifted 2×2×2 mesh, with the ions' part from the harmonic modes at Γ. One soft mode can dominate that part in a cell.", "known_error": "These weren't themselves checked against measurements. In 356 oxide cells both constants were a median 2% above those of a method in VASP, whose static constant erred by about 25% against measured oxides. That one was 1.6 to 1.8 times too high for five of nine films with much La or Zr, and only 0.4 to 0.6 of the four highest measured constants, those of Nb₂O₅, SrTa₂O₆, LaLuO₃ and a bismuth borate.", "electronic_dielectric_constant": 4.06, "static_dielectric_constant": 14.3, "mean_born_charges_e": {"Ga": 3.05, "O": -2.15, "Sn": 4.03, "Zn": 2.23, "Zr": 4.97}}, "run_times": ["r²SCAN+rVV10 relaxation, perturbation theory with a field and Allen–Feldman sums in our DFT code (100 atoms): 681 s on 16 vCPUs (AMD EPYC)."]}